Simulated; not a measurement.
{"formula": "Ba3In2(PO4)4", "space_group": "P2_1/c", "property": "Seebeck coefficient against doping and temperature", "of": {"carriers": "electrons"}, "method": {"name": "Boltzmann equation at a constant relaxation time, on HSE06's bands with spin–orbit coupling, as our own script fitted them to its levels and r²SCAN's", "program": "The DFT code and BoltzTraP2 26.3.1", "known_error": "In our only tests with gaps over 1 eV in r²SCAN, on three oxides and TiCoSb, whose gaps reach 2.2 eV, it fell short of all 14 measured coefficients, typically by a third. Our checks add no k-points between the lines that a note describes, so a value can occasionally be off by several times what they show, above all where many bands cross near an edge, as in a supercell."}, "notes": ["Each mass is that of one parabolic band with as many electrons and the same conductivity or Seebeck coefficient.", "The values without an axis are for grains of all orientations side by side. In so low a symmetry the axes are the conductivity's principal ones, which are found anew at each doping and temperature.", "While one sign of carrier conducts, the coefficient depends on how the relaxation time changes with energy, and not on its length. The second set of values has scattering in proportion to the density of states, which in doped crystals missed measurements by more, nearly always falling short, and sometimes had the wrong sign.", "The highest power factor is sought among the dopings of 10¹⁷ to 10²¹ per cm³ that give the coefficient the carriers' own sign, and leave the Fermi level within 0.5 eV of the gap.", "Doping only moves the Fermi level in the static crystal's bands, which is crude at 10²¹ per cm³. Phonon drag and polarons are left out, and whether the crystal can be so doped or so heated isn't calculated.", "The remaining notes are on the crystal's structure and ground state.", "The gap in r²SCAN is typically 20 to 30% too narrow, by our tests."], "caution": "Some of these results are doubtful; see the notes after them.", "values": {"net_doping_per_cm3": [1e+18, 1e+19, 1e+20, 1e+21], "seebeck_coefficient_microvolt_per_K": {"300 K": [-405, -215, -69, null], "600 K": [-496, -300, -126, null], "900 K": [-550, -353, -169, null]}, "seebeck_coefficient_with_scattering_by_density_of_states_microvolt_per_K": {"300 K": [-360, -173, -44, null], "600 K": [-447, -253, -86, null], "900 K": [-498, -302, -122, null]}, "seebeck_coefficient_by_axis_microvolt_per_K": {"best conducting": {"300 K": [-406, -215, -70, null], "600 K": [-497, -301, -127, null], "900 K": [-551, -355, -171, null]}, "second": {"300 K": [-406, -215, -70, null], "600 K": [-496, -301, -126, null], "900 K": [-550, -354, -170, null]}, "third": {"300 K": [-405, -214, -69, null], "600 K": [-494, -299, -124, null], "900 K": [-548, -351, -166, null]}}, "conductivity_over_relaxation_time_1e18_per_ohm_m_s": {"300 K": [0.055, 0.55, 5.2, null], "600 K": [0.053, 0.53, 5.1, null], "900 K": [0.051, 0.51, 4.9, null]}, "conductivity_over_relaxation_time_by_axis_1e18_per_ohm_m_s": {"best conducting": {"300 K": [0.061, 0.6, 5.8, null], "600 K": [0.059, 0.58, 5.6, null], "900 K": [0.057, 0.56, 5.5, null]}, "second": {"300 K": [0.056, 0.56, 5.3, null], "600 K": [0.054, 0.54, 5.2, null], "900 K": [0.052, 0.52, 5.0, null]}, "third": {"300 K": [0.048, 0.47, 4.5, null], "600 K": [0.046, 0.45, 4.3, null], "900 K": [0.044, 0.43, 4.2, null]}}, "fermi_level_above_the_conduction_band_bottom_eV": {"300 K": [-0.06, 0.01, 0.15, null], "600 K": [-0.17, -0.04, 0.13, null], "900 K": [-0.3, -0.12, 0.1, null]}, "conductivity_mass_in_electron_masses": {"300 K": [0.51, 0.52, 0.54, null], "600 K": [0.53, 0.54, 0.56, null], "900 K": [0.55, 0.56, 0.58, null]}, "seebeck_mass_in_electron_masses": {"300 K": [0.5, 0.51, 0.51, null], "600 K": [0.51, 0.51, 0.52, null], "900 K": [0.52, 0.52, 0.52, null]}, "highest_power_factor_over_relaxation_time_1e10_W_per_m_K2_s": {"300 K": 2.9, "600 K": 8.0, "900 K": 14}, "doping_at_that_power_factor_per_cm3": {"300 K": 3e+19, "600 K": 9e+19, "900 K": 2e+20}, "seebeck_coefficient_at_that_power_factor_microvolt_per_K": {"300 K": -129, "600 K": -136, "900 K": -138}, "gap_of_these_bands_eV": 5.89}, "structure": {"cell": {"a": 8.781, "b": 9.673, "c": 9.177, "beta": 114.71}, "sites": [["Ba", "2a", 0, 0, 0], ["Ba", "4e", 0.2705, 0.1823, 0.4373], ["In", "4e", 0.2593, 0.6292, 0.2601], ["P", "4e", 0.0432, 0.6308, 0.8623], ["P", "4e", 0.4157, 0.5855, 0.679], ["O", "4e", 0.0356, -0.0085, 0.7193], ["O", "4e", 0.0849, 0.7039, 0.733], ["O", "4e", 0.081, 0.221, 0.6046], ["O", "4e", 0.2019, 0.5918, 0.0118], ["O", "4e", 0.2942, 0.623, 0.5063], ["O", "4e", 0.341, 0.0366, 0.232], ["O", "4e", 0.4068, 0.0554, 0.8098], ["O", "4e", 0.4396, 0.7131, 0.7908]], "relaxed_in": "r²SCAN", "starting_structure": "a calculated one from the Materials Project"}, "ground_state": {"method": "r²SCAN", "program": "dft", "energy_above_hull_meV_per_atom": 0, "magnetic_order": "none"}, "notes_on_the_results": {"notes": ["The bands are r²SCAN's, corrected by a fit to HSE06's own levels at 34 k-points. Near the edges the fit misses a point that is left out of it by about 2 meV, on average.", "The bands have a gap of 5.89 eV, against a gap of 4.76 eV in r²SCAN with spin–orbit coupling.", "Within 0.3 eV of their bottom, the conduction bands have minima at Γ (one valley).", "The sums count the calculated bands' states within 1.2 eV of the band edges, with BoltzTraP2's limit on the Fermi function's argument (fd._FD_XMAX) set to 60. For the second set, our script finds the mean squared velocity at each energy in bins of 0.005 meV, on up to eight randomly shifted k-meshes.", "BoltzTraP2 interpolated the bands from 486 k-points that symmetry leaves distinct, and misses further points near the edges by about 1 meV. The crystal's lattice planes lie up to 9.7 Å apart, so each k-point near a band edge was put on a line of 16 across the zone, at right angles to those planes. As a check, the sums were repeated with lines of half as many, and with a Fourier series that is smoother from one line to the next, each time with other random shifts. That changes the given tables of Seebeck coefficients and conductivities by 2% or less, with a coefficient's size taken as at least 86 μV/K and at most 500.", "A null Seebeck coefficient at one doping is where the Fermi level would lie over 0.5 eV beyond the gap, which wasn't calculated."]}, "run_times": {"this_property": ["r²SCAN+SOC single point with band energies, 5 runs (50 atoms, 16 k-points): from 46 s (bands at 24 k-points) to 3.4 min (bands at 31 k-points) on 16 vCPUs, summing to 7.8 min.", "Gaussian-process model of a hybrid's correction to the bands, 3 runs: 1 s each on 4 vCPUs (Intel Xeon), summing to 3 s.", "HSE06+SOC single point with band energies, 5 runs (50 atoms, 6 k-points, bands at 6 k-points, light settings): 2.5 to 5.5 min each on 32 vCPUs, summing to 22 min.", "r²SCAN+SOC single point with band energies, 9 runs (50 atoms, 16 k-points): from 2.6 min (bands at 45 k-points) to 15 min (bands at 44 k-points) on 16 vCPUs (Intel Xeon), summing to 65 min.", "BoltzTraP2, band interpolation and Boltzmann transport, 3 runs (50 atoms, 27 bands): from 13 s to 39 s (both of those: 486 irreducible k-points) on 4 vCPUs (AMD EPYC), summing to 65 s.", "BoltzTraP2, band interpolation and search for valleys (50 atoms, 27 bands, 88 irreducible k-points): 2 s on 4 vCPUs (AMD EPYC).", "Together these used 31 vCPU-hours."]}}